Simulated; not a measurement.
{"formula": "Ba3SrAl8", "space_group": "R3m", "property": "Bader charges", "method": {"name": "r²SCAN, with Bader's analysis of the density", "program": "our DFT code", "known_error": "In our tests on over 100 crystals, our DFT code's and VASP's mean charges of an element differed by 0.01 e in the median, and by about 0.3 e at most, in perchlorates, where our DFT code's match a calculation with all the electrons."}, "notes": ["Sites are numbered by element in the order of the structure's list, and are given only where an element's atoms differ by 0.05 e or more.", "A Bader charge is not an oxidation state: in a salt it's usually smaller, and in an alloy it also counts how the atoms share the space.", "Our own script averages the atoms' charges, and gives any maximum of the density on a bond between two like atoms of a non-metal or metalloid to those atoms.", "Electrons between the atoms, as in an electride, count as an atom's unless the density has a maximum there."], "values": {"mean_charges_e": {"Ba": 0.97, "Sr": 1.24, "Al": -0.52}, "charges_of_unlike_sites_e": {"Al1": -0.55, "Al2": -0.5, "Al3": -0.52, "Al4": -0.51}, "mean_basin_volumes_Å3": {"Ba": 26.4, "Sr": 20.0, "Al": 25.3}}, "structure": {"cell": {"a": 5.968, "c": 29.308}, "sites": [["Ba", "3a", 0, 0, 0], ["Ba", "3a", 0, 0, 0.125], ["Ba", "3a", 0, 0, 0.4996], ["Sr", "3a", 0, 0, 0.6249], ["Al", "3a", 0, 0, 0.3129], ["Al", "3a", 0, 0, 0.8117], ["Al", "9b", 0.1665, 0.8335, 0.8968], ["Al", "9b", 0.1668, 0.8332, 0.3946]], "relaxed_in": "r²SCAN", "starting_structure": "a calculated one from the Alexandria database"}, "ground_state": {"method": "r²SCAN", "program": "our DFT code", "energy_above_hull_meV_per_atom": 55, "magnetic_order": "none"}, "run_times": {"this_property": ["Our DFT code, r²SCAN single point with Bader charges (12 atoms, 338 k-points): 31 s on 4 vCPUs (AMD EPYC)."]}}